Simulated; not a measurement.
{"formula": "Ba2FeInO5", "space_group": "Imma", "property": "band gap", "method": {"name": "HSE06, without phonons or spin–orbit coupling", "program": "dft", "known_error": "In our tests on 44 magnetic insulators of 3d metals, HSE06 missed the measured gap, mostly an edge of absorption, by 0.7 eV on average, and was usually too wide."}, "notes": ["Whether the gap is direct is judged in the zone of the magnetic cell, which is twice as large as the crystal's primitive cell and folds its bands.", "Excitations within a partly filled d shell can absorb light far below this gap.", "HSE06 with spin–orbit coupling isn't set up here for magnets.", "Spin–orbit coupling, which is left out, may change this gap.", "The remaining notes are on the crystal's structure and ground state.", "r²SCAN+U can choose the wrong magnetic order, or give one to a crystal that really has none."], "values": {"band_gap_eV": 3.12, "gap_type": "direct", "least_direct_gap_eV": 3.12, "band_gap_with_spin_orbit_eV": null, "sizes_of_the_largest_moments_within_atomic_spheres_μB": {"Fe": 3.7, "O": 0.18}}, "structure": {"cell": {"a": 5.956, "b": 15.681, "c": 6.125}, "sites": [["Ba", "8h", 0, 0.1183, 0.5043], ["Fe", "4e", 0, 0.25, 0.0613], ["In", "4a", 0, 0, 0], ["O", "4c", 0.25, 0.25, 0.25], ["O", "8g", 0.25, 0.0124, 0.25], ["O", "8h", 0, 0.1436, 0.9293]], "relaxed_in": "r²SCAN+U (U = 2.5 eV on Fe)", "starting_structure": "a guess, made by putting other elements into another crystal's structure, and relaxing or resizing it with learned potentials"}, "ground_state": {"method": "r²SCAN+U", "program": "dft", "energy_above_hull_meV_per_atom": 0, "band_gap_eV": 2.32, "magnetic_order": "antiferromagnetic"}, "notes_on_the_results": {"notes": ["The remaining notes are on the crystal's structure and ground state.", "The crystal's relaxation began in space group Ima2 with 18 atoms in the primitive cell, and ended within 0.03 Å of the higher symmetry of space group Imma."]}, "run_times": {"this_property": ["HSE06 single point with band energies (36 atoms, 18 k-points, bands at 7 k-points, spin-polarised): 67 s on 32 vCPUs (AMD EPYC)."]}}